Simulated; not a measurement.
{"formula": "C11H16O8", "space_group": "P2_1", "property": "Bader charges", "method": {"name": "r²SCAN+rVV10, with Bader's analysis of the density", "program": "our DFT code", "known_error": "In our tests on over 100 crystals, our DFT code's and VASP's mean charges of an element differed by 0.01 e in the median, and by about 0.3 e at most, in perchlorates, where our DFT code's match a calculation with all the electrons."}, "notes": ["Sites are numbered by element in the order of the structure's list, and are given only where an element's atoms differ by 0.05 e or more.", "A Bader charge is not an oxidation state: in a salt it's usually smaller, and in an alloy it also counts how the atoms share the space.", "Our own script averages the atoms' charges, and gives any maximum of the density on a bond between two like atoms of a non-metal or metalloid to those atoms.", "The remaining notes are on the crystal's structure and ground state.", "In a crystal of molecules, the gap in r²SCAN+rVV10 was typically 35 to 45% narrower than by G₀W₀ in our tests."], "values": {"mean_charges_e": {"C": 0.54, "H": 0.21, "O": -1.18}, "charges_of_unlike_sites_e": {"C1": -0.07, "C2": 1.04, "C3": 0.46, "C4": 0.5, "C5": -0.02, "C6": 0.54, "C7": 0.51, "C8": 0.45, "C9": 0.5, "C10": 0.53, "C11": 1.57, "H1": 0.02, "H2": 0.04, "H3": 0.15, "H4": 0.07, "H5": 0.14, "H6": 0.1, "H7": 0.07, "H8": 0.08, "H9": 0.08, "H10": 0.63, "H11": 0.05, "H12": 0.04, "H13": 0.62, "H14": 0.04, "H15": 0.62, "H16": 0.63, "O1": -1.13, "O2": -1.14, "O3": -1.2, "O4": -1.18, "O5": -1.19, "O6": -1.12, "O7": -1.25, "O8": -1.19}, "mean_basin_volumes_Å3": {"C": 7.1, "H": 4.9, "O": 15.3}}, "structure": {"cell": {"a": 5.725, "b": 6.765, "c": 14.89, "beta": 97.76}, "sites": [["C", "2a", 0.0219, 0, 0.4859], ["C", "2a", 0.0584, 0.7345, 0.7853], ["C", "2a", 0.0575, 0.5349, 0.153], ["C", "2a", 0.147, 0.7394, 0.1803], ["C", "2a", 0.1459, 0.0281, 0.5676], ["C", "2a", 0.1744, 0.0475, 0.9102], ["C", "2a", 0.1758, 0.1298, 0.3452], ["C", "2a", 0.186, 0.9708, 0.4177], ["C", "2a", 0.297, 0.8477, 0.9241], ["C", "2a", 0.3075, 0.7346, 0.8368], ["C", "2a", 0.3956, 0.024, 0.5572], ["H", "2a", 0.0283, 0.8044, 0.2245], ["H", "2a", 0.0634, 0.1616, 0.1734], ["H", "2a", 0.0839, 0.0479, 0.6325], ["H", "2a", 0.138, 0.8306, 0.1194], ["H", "2a", 0.1677, 0.4978, 0.5314], ["H", "2a", 0.1683, 0.8236, 0.3872], ["H", "2a", 0.1892, 0.4566, 0.1193], ["H", "2a", 0.197, 0.7568, 0.9666], ["H", "2a", 0.2232, 0.2722, 0.3769], ["H", "2a", 0.2556, 0.2123, 0.0163], ["H", "2a", 0.2934, 0.1482, 0.8803], ["H", "2a", 0.3035, 0.0933, 0.299], ["H", "2a", 0.4018, 0.6657, 0.2781], ["H", "2a", 0.4254, 0.8085, 0.7948], ["H", "2a", 0.4396, 0.4666, 0.8112], ["H", "2a", 0.4731, 0.4439, 0.9731], ["O", "2a", 0.018, 0.4311, 0.2337], ["O", "2a", 0.0562, 0.6358, 0.703], ["O", "2a", 0.1293, 0.1176, 0.9957], ["O", "2a", 0.3869, 0.5403, 0.861], ["O", "2a", 0.3859, 0.7448, 0.2228], ["O", "2a", 0.4176, 0.983, 0.4693], ["O", "2a", 0.4299, 0.5511, 0.3878], ["O", "2a", 0.4695, 0.3787, 0.0317]], "relaxed_in": "r²SCAN+rVV10", "starting_structure": "a measured one from the Crystallography Open Database"}, "ground_state": {"method": "r²SCAN+rVV10", "program": "our DFT code", "energy_above_hull_meV_per_atom": 243, "magnetic_order": "none"}, "notes_on_the_results": {"notes": ["The basins leave out 2% of the cell, where the density is under 0.001 electrons per bohr³."]}, "run_times": {"this_property": ["Our DFT code, r²SCAN+rVV10 single point with Bader charges (70 atoms, 72 k-points): 35 s on 16 vCPUs (AMD EPYC)."]}}